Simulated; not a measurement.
{"formula": "TaRh6Pt5", "space_group": "Cmmm", "property": "electric field gradients and quadrupole couplings", "method": {"name": "r²SCAN", "program": "dft", "known_error": "These runs use's own PAW data, which differ from the ground state's."}, "notes": ["The gradients are for atoms at rest. Vzz is the tensor's principal value of largest size. A coupling is the size of eQVzz/h, for the isotope's tabulated quadrupole moment Q (Stone, IAEA, INDC(NDS)-0833, 2021). A site's number counts its element's sites in the structure's order.", "Spin–orbit coupling is left out, which can move the gradients at and beside Ta and Pt. In our tests it moved some heavy elements' by next to nothing, and Bi's in Bi₂Se₃ by over half."], "caution": "Some of these results are doubtful; see the notes after them.", "values": {"sites": {"Ta": {"Vzz_1e21_V_per_m2": -3.26, "asymmetry": 0.88, "isotope": "181Ta", "quadrupole_coupling_size_MHz": 250, "highest_NQR_line_MHz": 49.0}, "Rh1": {"Vzz_1e21_V_per_m2": -2.17, "asymmetry": 0.37}, "Rh2": {"Vzz_1e21_V_per_m2": -1.68, "asymmetry": 0.11}, "Pt1": {"Vzz_1e21_V_per_m2": 2.71, "asymmetry": 0.3, "Vzz_axis": "along b"}, "Pt2": {"Vzz_1e21_V_per_m2": -3.12, "asymmetry": 0.32, "Vzz_axis": "along c"}, "Pt3": {"Vzz_1e21_V_per_m2": 1.97, "asymmetry": 0.11, "Vzz_axis": "along c"}}}, "structure": {"cell": {"a": 3.892, "b": 11.652, "c": 7.737}, "sites": [["Ta", "2a", 0, 0, 0], ["Rh", "4l", 0, 0.5, 0.2443], ["Rh", "8n", 0, 0.1661, 0.2459], ["Pt", "2d", 0, 0, 0.5], ["Pt", "4i", 0, 0.3378, 0], ["Pt", "4j", 0, 0.3364, 0.5]], "relaxed_in": "r²SCAN", "starting_structure": "a calculated one from the Alexandria database"}, "ground_state": {"method": "r²SCAN", "program": "dft", "energy_above_hull_meV_per_atom": 26, "magnetic_order": "none"}, "notes_on_the_results": {"notes": ["At Pt1, a coarser mesh of k-points changes the gradient by 14%.", "At Pt3, a coarser mesh of k-points changes the gradient by 10%.", "By Löwdin's projections in the DFT code, Pt1's d orbitals hold 8.91 electrons, and dxy + dx²−y² − (dxz + dyz)/2 − dz² is +0.09, with z along the axis of Vzz; Pt2's d orbitals hold 8.82 electrons, and dxy + dx²−y² − (dxz + dyz)/2 − dz² is +0.03, with z along the axis of Vzz; Pt3's d orbitals hold 8.89 electrons, and dxy + dx²−y² − (dxz + dyz)/2 − dz² is −0.02, with z along the axis of Vzz. These counts move charge from anions to cations, so they compare only between sites with like neighbours, and to about 0.03 electron. A positive imbalance makes Vzz more positive, but uneven p orbitals, which aren't counted, often outweigh it.", "The gradient at Pt1, Pt2 and Pt3 is what is left of large parts that cancel.", "At Ta, Rh1 and Rh2, a coarser mesh of k-points may change the gradient by up to a quarter, or by 0.04 × 10²¹ V/m² where it is small.", "We haven't compared a gradient at Pt1, Pt2 and Pt3 with measurement, so the known error doesn't cover it.", "Where the asymmetry is near 1, Vzz's sign and axis say little."]}, "run_times": {"this_property": ["r²SCAN single point with electric field gradients (12 atoms, 1,080 k-points): 3.6 min on 4 vCPUs (Intel Xeon).", "r²SCAN single point with electric field gradients on a coarser k-mesh as a check (12 atoms, 540 k-points): 2.3 min on 4 vCPUs (Intel Xeon).", "r²SCAN single point (12 atoms, 540 k-points): 21 s on 16 vCPUs (Intel Xeon).", "Together these used 29 vCPU-minutes."]}}